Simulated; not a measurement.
{"formula": "BaAu2P", "space_group": "I-4m2", "property": "relaxed structure and formation energy", "method": {"name": "r²SCAN+rVV10", "program": "dft"}, "notes": ["A learned potential took the relaxation's first steps, and DFT finished it. No distortion of lower symmetry was looked for, except any that an order of spins or orbitals brings, so the crystal may be unstable against one.", "The values with spin–orbit coupling rest on a further run, with no atom moved. All the others leave it out.", "The hull is built from a list of measured and predicted phases of these elements, in the same method. Most of those were relaxed by a learned potential and then loosely by DFT, which in a few left the potential's cell as it was.", "In our tests the cohesive energies of 22 transition metals missed by 0.4 eV per atom on average, and a compound carries its elements' errors in proportion.", "The states at the Fermi level are averaged over about 0.1 eV.", "The formation energy is relative to bcc Ba, fcc Au and black P (measured enthalpies usually start from red P or else from white P, which lies higher).", "Our list of phases has no other structure of this formula, so none was compared."], "structure": {"cell": {"a": 4.431, "c": 9.879}, "sites": [["Ba", "2a", 0, 0, 0], ["Au", "4e", 0, 0, 0.3515], ["P", "2c", 0, 0.5, 0.25]], "relaxed_in": "r²SCAN+rVV10", "before_relaxation": {"source": "a calculated one from the Alexandria database", "space_group": "I-4m2", "cell": {"a": 4.499, "c": 10.022}, "sites": [["Ba", "2a", 0, 0, 0], ["Au", "4e", 0, 0, 0.3509], ["P", "2c", 0, 0.5, 0.25]]}}, "values": {"formation_energy_eV_per_atom": -0.746, "energy_above_hull_meV_per_atom": 33, "cohesive_energy_eV_per_atom": 4.1, "band_gap_eV": 0.0, "states_at_fermi_level_per_eV_per_atom": 0.42, "unenhanced_sommerfeld_coefficient_mJ_per_K2_per_mol_of_atoms": 1.0, "density_g_per_cm3": 9.63, "volume_Å3_per_atom": 24.25, "magnetic_order": "none", "formation_energy_with_spin_orbit_eV_per_atom": -0.752, "band_gap_with_spin_orbit_eV": 0.0, "states_at_fermi_level_with_spin_orbit_per_eV_per_atom": 0.43, "dimensions_of_bonding": 3, "is_polar": false, "nearest_neighbours_Å": {"Au–P": 2.43, "Ba–P": 3.32}, "neighbours": {"Ba": "4 P at 3.32 Å [BaP₄, with angles of 84 and 124°]", "Au": "2 P at 2.43 Å (131° apart) and 1 Au at 2.93 Å", "P": "4 Au at 2.43 Å and 4 Ba at 3.32 Å [PAu₄Ba₄ triangular dodecahedron]"}, "shortest_distances_of_other_pairs_Å": {"Ba–Au": 3.46}, "lowest_mixture_of_other_formulas": [{"formula": "BaAuP", "space_group": "P6_3/mmc", "share_of_atoms": 0.75, "formation_energy_eV_per_atom": -1.039, "structure_is_from": "the Materials Project"}, {"formula": "Au", "share_of_atoms": 0.25}], "energy_above_that_mixture_meV_per_atom": 33}, "notes_on_the_results": {"notes": ["Through its 4 P, Ba shares corners with 12 Ba (Ba–P–Ba 84 to 124°). That count leaves out Au.", "The relaxed crystal is itself among the listed phases, one from Alexandria.", "No lower state came from starting with parallel spins."], "on_the_method": {"known_error": "On compounds with a large volume per atom in our tests, it missed measured formation enthalpies by 0.06 eV per atom and volumes by 1.7% on average. Its competing phases and elements may have used any of our builds. Put on one zero, their energies agreed within 0.13 meV per atom in nine of ten, but about one magnetic run in fifty ended in another state."}}, "run_times": {"relaxation_and_ground_state": ["The learned potential PET-MAD, first guess at the structure, which DFT may not use (4 atoms): 12 s on 4 vCPUs (AMD EPYC).", "r²SCAN+rVV10 single point, 4 runs (4 atoms): from 7 s (5×5×5 k-mesh, spin-polarised) to 12 s (400 k-points, spin-polarised, light settings) on 4 vCPUs (AMD EPYC), summing to 37 s.", "r²SCAN+rVV10 relaxation (4 atoms, 400 k-points, 5 steps): 11 s on 4 vCPUs (AMD EPYC).", "r²SCAN+rVV10 relaxation (4 atoms, 2,304 k-points, 4 steps): 13 s on 16 vCPUs (AMD EPYC).", "r²SCAN+rVV10 single point with band energies (4 atoms, 512 k-points, bands at 199 k-points): 25 s on 4 vCPUs (AMD EPYC).", "r²SCAN+rVV10 single point with density of states (4 atoms, 1,728 k-points): 27 s on 4 vCPUs (AMD EPYC).", "r²SCAN+rVV10+SOC single point with density of states (4 atoms, 1,728 k-points): 21 s on 16 vCPUs (AMD EPYC).", "Together these used 17 vCPU-minutes."]}}